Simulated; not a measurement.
{"formula": "V2Co2Rh", "space_group": "P4/mbm", "property": "plasma frequency and Fermi velocity", "method": {"name": "r²SCAN", "program": "The DFT code and BoltzTraP2 26.3.1", "known_error": "In our tests on 28 metals, its plasma frequencies missed the measured ones by 13% in the median and were mostly too high, most of all in the magnets Fe and FeSn, at 1.7 and 2.6 times the measured."}, "notes": ["BoltzTraP2 interpolated the bands from 1921 irreducible k-points. The sums over the Fermi surface are at 300 K, without spin–orbit coupling. The plasma frequency is Drude's, unscreened. All electrons are taken to have one mean free path λ, which isn't calculated. Correlations that make electrons heavier are left out.", "These are the figures of the magnetic order that is given, and can change much with that order.", "The remaining notes are on the crystal's structure and ground state.", "r²SCAN puts the magnetic metals Cr, Fe and Co too low in energy beside many of their compounds, so one that has been made can seem unstable, most of all where that element is among its competing phases."], "caution": "The crystal's structure or ground state is in some doubt; see the notes after the results.", "values": {"plasma_frequency_eV": 3.2, "rms_fermi_velocity_1e5_m_per_s": 2.72, "resistivity_times_mean_free_path_1e-16_ohm_m2": 14.2, "lowest_plasma_frequency_eV": 2.53, "highest_plasma_frequency_eV": 4.22, "resistivity_times_mean_free_path_along_best_axis_1e-16_ohm_m2": 8.88, "resistivity_times_mean_free_path_along_worst_axis_1e-16_ohm_m2": 20.4}, "structure": {"cell": {"a": 6.612, "c": 2.754}, "sites": [["V", "4g", 0.172, 0.672, 0], ["Co", "4h", 0.3708, 0.8708, 0.5], ["Rh", "2b", 0, 0, 0.5]], "relaxed_in": "r²SCAN", "starting_structure": "a calculated one from the Alexandria database"}, "ground_state": {"method": "r²SCAN", "program": "dft", "energy_above_hull_meV_per_atom": 107, "magnetic_order": "antiferromagnetic", "kind_of_order_is_decided_in_this_method": false}, "notes_on_the_results": {"notes": ["The plasma frequency is 2.53 eV in the ab plane and 4.22 along c, with a root mean square of 3.20. On their own k-mesh, these sums have 0.63 states per eV and atom at the Fermi level.", "The resistivity times λ is 20.4 × 10⁻¹⁶ Ω m² in the ab plane and 8.88 along c, with a harmonic mean of 14.2.", "The remaining notes are on the crystal's structure and ground state.", "The magnetic order is undecided, since the lowest states are too close to rank with confidence. DFT often gives a metal weak moments that the real one lacks, so this one's may not be real."]}, "run_times": {"this_property": ["r²SCAN single point with band energies, 11 runs (10 atoms, 704 k-points, spin-polarised): from 19 s (bands at 117 k-points) to 55 s (bands at 481 k-points) on 16 vCPUs, summing to 5.7 min.", "BoltzTraP2, band interpolation and Boltzmann transport, 4 runs (10 atoms, 20 bands): from 5 s (117 irreducible k-points) to 35 s (1,921 irreducible k-points) on 4 vCPUs (AMD EPYC), summing to 59 s.", "Together these used 96 vCPU-minutes."]}}